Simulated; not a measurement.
{"title": "On bare rutile SnO₂(110), one Sn atom takes 2 acnac", "sort": "removal by an acid", "process": "A model of a step in thermal atomic layer etching. Materials and reagents are varied systematically, so this pair needn't be a known or workable etch.", "surface": "bare rutile SnO₂(110). The reacting atom is one of the top Sn atoms, chosen for its low coordination. It starts with 5 O as neighbours.", "notation": "Each energy is that of its equation's right side less the left, so it's negative where energy is released. What isn't in square brackets is a gas. acnac is 4-iminopent-2-en-2-olate.", "series": [{"series": "On oxides, a metal atom takes 2 acnac", "what_changes": "the surface", "here": "bare rutile SnO₂(110)"}, {"series": "On the (110) face of a rutile dioxide, a metal atom takes 2 acnac", "what_changes": "the compound", "here": "SnO₂"}, {"series": "On bare rutile SnO₂(110), one Sn atom takes 2 of an anionic ligand", "what_changes": "the ligand", "here": "acnac"}, {"series": "On bare rutile SnO₂(110), one Sn atom takes one acnac after another", "what_changes": "their number", "here": 2}], "method": {"slab": "The slab was cut from the bulk crystal, with 4 trilayers, of which the lowest 2 are held. Its back is bare and relaxed. For this record DFT relaxed all but the 72 held atoms of the slab's 144 (Sn₄₈O₉₆), in a periodic cell of 11.71 by 11.71 Å at 70° (1.29 nm²) that is 32.5 Å high.", "dft": "Plane-wave PAW DFT in our DFT code, with a cutoff of 570 eV (around which the plane waves fade out), the Γ point alone, Gaussian smearing of 0.02 eV and a dipole correction. Each gas is one molecule in a box, at the same cutoff. Structures were converged on r²SCAN+rVV10's own forces, to 0.03 eV/Å unless a doubt says otherwise, by our optimiser, in which a learned potential only chooses the next point. Each energy is then a single point with a search for lower electronic states, magnetic ones included. The values in HSE06-D3(BJ), rev-vdW-DF2, RPBE and ωB97M-V are such single points on r²SCAN+rVV10's structures, and not those methods' own minima or saddles. RPBE has no dispersion term, so can put a state that dispersion binds, as it does a large adsorbed molecule, far too high.", "search": "Each changed surface was searched with the potential PET-MAD-S 1.6, learned from r²SCAN without spin, with D3(BJ) added, in 432 to 480 relaxations from random starts, short hot dynamics, ligands placed anew, hops of anions and hops of protons. Only forms in which every ligand is whole and bonded to the reacting atom, and no other metal atom has moved by over 1.6 Å, were counted. Those counts include a deeper search, from new starts and with more moves of anions, for the surface with 1 acnac on its Sn atom and 1 H on its O atoms and the surface with 2 acnac on its Sn atom and 2 H on its O atoms. Molecules' shapes and spins were searched with the learned potential OrbMol-v2. DFT relaxed the lowest one or few of each, and its own lowest is given. A lower form may exist."}, "known_errors": ["This sort missed our check against whether acetylacetone etches oxide powders continuously, a little or not at all, which tests only an order. Over 9 cases, the energy of an atom's whole removal from one flat face in r²SCAN+rVV10 put 7 of 20 like pairs (35%) in the measured order, where the mark was 75% and chance gives 50%. So these energies alone don't tell which oxides an acid etches. No other acid was tested. Split afterwards, 4 of 6 pairs of one valence were right, but only 3 of the other 14. The likely reason is that these energies lack the entropy of the gas that is used up, and so favour a metal that takes more ligands.", "A search with twice the effort and another seed led DFT to a form of one of the changed surfaces over 0.1 eV lower in 11 of 46 repeated cases (by up to 1.33 eV). Those repeats were made without any deeper search. On halides, slabs with 1.5 to 2.1 times the atoms changed 12 cases' energies by 0.076 eV on average (2.1% of their mean size), and by at most 0.22. VASP, on the same structures and where it found the same total moments, changed 26 cases' energies by 0.035 eV on average (1.3% of their mean size), and by at most 0.18. A finer k-mesh changed 24 cases' energies by 0.007 eV on average (0.2% of their mean size), and by at most 0.08.", "With two or more ligands on the atom, one search alone can miss a far lower form. ", "Molecules and crystals passed our check of the changes between like cases, against measured or tabulated enthalpies, which include the vibrations that these energies lack. r²SCAN+rVV10's mean errors, with their shares of the enthalpies' mean size, were 0.17 eV (5%) for 19 sublimations of halides, 0.10 eV (9%) for 13 gaseous dimers and adducts, 0.31 eV (33%) for 9 gas reactions that each exchange two to four F for Cl (half of it from InF₃ alone) and 0.33 eV (35%) for 4 reactions that form gaseous acetylacetonates. In the first two groups its values mostly lie above the enthalpies. On r²SCAN+rVV10's structures the four shares were 4, 8, 50 and 52% in HSE06-D3(BJ); 11, 10, 39 and 46% in rev-vdW-DF2; 43, 42, 41 and 53% in RPBE; 4, 5, 35 and 24% in ωB97M-V.", "Energies are electronic ones, extrapolated to no smearing, with no zero-point, thermal or entropy terms and no spin–orbit coupling. They hold for this slab and coverage, and the slab's size wasn't varied for this case.", "These are differences between minima. No barrier was calculated, nor any decomposition of the ligands, and each gas is the one written molecule, though some would condense or form larger ones."], "doubts": ["Binding on this face changes with the number of layers. On the bare slab, split water is bound about 0.1 eV (6%) more weakly than with five or six."], "values": [{"quantity": "energy to take up the last ligand from its acid", "definition": "[the surface with 1 acnac on its Sn atom and 1 H on its O atoms] + Hacnac → [the surface with 2 acnac on its Sn atom and 2 H on its O atoms]", "eV": {"r²SCAN+rVV10": -0.2, "HSE06-D3(BJ)": 0.05, "rev-vdW-DF2": -0.2, "RPBE": 1.08}, "agreement": "The 3 methods with dispersion disagree on the sign, and span 0.25 eV, or 125% of r²SCAN+rVV10's value. RPBE, without dispersion, has the opposite sign to r²SCAN+rVV10."}], "notes": ["In the search for the surface with 2 acnac on its Sn atom and 2 H on its O atoms, the learned potential met a form 1.97 eV below its own lowest, in which a ligand was no longer bonded to the reacting atom, and which DFT didn't calculate. That form was passed over, so the state may be metastable.", "With 2 acnac, 1 proton lies under the surface, and no way there was calculated. So that state's energy isn't that of binding on top."], "states": {"about": "All of these are r²SCAN+rVV10's, unless a key names another method. An atom's number is its place in the cell, and a bonded neighbour is any atom within about 1.3 times the sum of the covalent radii. A slab's gap and edges are those of the whole thin slab at its k-points, surface states and underside included, so they aren't the material's own. The dipole is the whole cell's, and is positive where its positive end is on top. Numbers differ from state to state. Positions are those of the reacting atom, its ligands and their bonded neighbours, or of the atoms around a vacancy, with the vacuum along +z.", "each": [{"state": "the starting surface", "formula": "Sn₄₈O₉₆", "bonded_neighbours_Å": {"Sn116": "O104 1.98, O127 2.05, O128 2.05, O134 2.05, O133 2.05"}, "bonds_that_tie_it_to_the_surface_Å": {"Sn116": [1.98, 2.05, 2.05, 2.05, 2.05]}, "bader_charges_e": {"Sn116": 2.53}, "gap_eV": {"r²SCAN+rVV10": 1.44, "HSE06-D3(BJ)": 2.43}, "band_edges_from_the_vacuum_eV": {"r²SCAN+rVV10": {"highest_filled": -7.84, "lowest_empty": -6.4}, "HSE06-D3(BJ)": {"highest_filled": -8.65, "lowest_empty": -6.22}}, "dipole_e_Å": -0.02, "positions_Å": "O104 12.41 4.58 15.33; Sn116 12.40 4.58 17.31; O127 10.38 4.69 17.60; O128 13.00 6.52 17.60; O133 11.81 2.64 17.60; O134 14.43 4.48 17.60"}, {"state": "the surface with 1 acnac on its Sn atom and 1 H on its O atoms", "formula": "Sn₄₈C₅H₉NO₉₇", "other_starts_relaxed_by_dft_lie_higher_by_eV": [0.0, 0.1, 0.1], "bonded_neighbours_Å": {"Sn116": "O127 2.04, O104 2.05, O133 2.06, O146 2.07, O128 2.07, O134 2.08", "H145": "O140 0.97"}, "bonds_that_tie_it_to_the_surface_Å": {"Sn116": [2.04, 2.05, 2.06, 2.07, 2.08]}, "ligands'_bonds_to_metal_atoms_Å": ["acnac: O146–Sn116 2.07, N152–Sn115 2.14"], "rise_from_its_starting_place_Å": 0.12, "bader_charges_e": {"Sn116": 2.62, "O146": -1.28, "N152": -1.29, "sum over the ligands": -0.54}, "gap_eV": {"r²SCAN+rVV10": 0.91, "HSE06-D3(BJ)": 1.58}, "dipole_e_Å": 0.89}, {"state": "the surface with 2 acnac on its Sn atom and 2 H on its O atoms", "formula": "Sn₄₈C₁₀H₁₈N₂O₉₈", "other_starts_relaxed_by_dft_lie_higher_by_eV": [0.04, 0.18, 0.43], "bonded_neighbours_Å": {"Sn116": "O133 2.12, O128 2.13, O134 2.14, O127 2.15, N168 2.16, N152 2.21", "H145": "O140 0.99", "H161": "O104 0.98"}, "bonds_that_tie_it_to_the_surface_Å": {"Sn116": [2.12, 2.13, 2.14, 2.15]}, "ligands'_bonds_to_metal_atoms_Å": ["acnac: O146–Sn117 2.16, N152–Sn116 2.21", "acnac: O162–Sn115 2.12, N168–Sn116 2.16"], "rise_from_its_starting_place_Å": 1.14, "bader_charges_e": {"Sn116": 2.52, "O146": -1.26, "N152": -1.3, "O162": -1.27, "N168": -1.29, "sum over the ligands": -1.11}, "gap_eV": {"r²SCAN+rVV10": 0.81, "HSE06-D3(BJ)": 1.49}, "band_edges_from_the_vacuum_eV": {"r²SCAN+rVV10": {"highest_filled": -5.15, "lowest_empty": -4.34}, "HSE06-D3(BJ)": {"highest_filled": -5.63, "lowest_empty": -4.14}}, "dipole_e_Å": 1.4, "positions_Å": "O104 12.37 4.62 15.37; Sn115 9.89 2.79 17.46; Sn116 12.43 4.54 18.46; Sn117 14.96 6.32 17.46; O127 10.52 4.76 17.48; O128 12.91 6.43 17.59; O133 11.95 2.65 17.63; O134 14.36 4.34 17.55; O140 14.49 1.63 18.87; H145 14.08 2.25 19.53; O146 14.58 5.95 19.55; C147 15.24 5.66 20.61; C148 16.49 6.43 20.89; C149 14.79 4.69 21.51; C150 13.79 3.73 21.35; C151 13.43 2.90 22.56; N152 13.12 3.41 20.23; H153 16.35 7.48 20.60; H154 16.77 6.37 21.94; H155 17.30 6.02 20.29; H156 15.32 4.65 22.45; H157 13.41 1.84 22.30; H158 14.11 3.06 23.39; H159 12.41 3.17 22.87; H160 12.37 2.75 20.42; H161 11.87 5.26 15.91; O162 10.26 3.09 19.53; C163 9.56 3.39 20.58; C164 8.36 2.54 20.87; C165 9.91 4.44 21.40; C166 10.79 5.52 21.12; C167 10.64 6.72 22.01; N168 11.64 5.65 20.14; H169 8.04 2.64 21.91; H170 8.58 1.50 20.65; H171 7.53 2.87 20.23; H172 9.30 4.57 22.28; H173 10.29 6.45 23.01; H174 11.58 7.27 22.10; H175 9.91 7.39 21.55; H176 12.04 6.58 20.11"}, {"state": "Hacnac", "formula": "C₅H₉NO", "bonded_neighbours_Å": {"H1": "N8 1.02"}, "bader_charges_e": {"H1": 0.51, "O2": -1.21, "N8": -1.28}}]}, "run_times": ["r²SCAN+rVV10 relaxation in our DFT code, with the learned potential PET-MAD choosing the steps, 9 runs (144 to 176 atoms): 77 to 321 s each on 16 vCPUs (AMD EPYC, Intel Xeon).", "r²SCAN+rVV10 single point in our DFT code, with a search for lower electronic states, 9 runs (144 to 176 atoms): 75 to 361 s each on 16 vCPUs (AMD EPYC, Intel Xeon, Intel Xeon Platinum 8259CL).", "search for low forms with the learned potential PET-MAD and D3(BJ), 6 runs (147 to 176 atoms): 1,395 to 5,204 s each on 16 vCPUs (AMD EPYC, Intel Xeon).", "search for low forms with the learned potential PET-MAD and D3(BJ) (144 atoms): 1,638 s on 32 vCPUs (Intel Xeon).", "rev-vdW-DF2 single point in our DFT code, with a search for lower electronic states, 3 runs (144 to 176 atoms): 55 to 110 s each on 16 vCPUs (AMD EPYC, Intel Xeon 6975P-C).", "RPBE single point in our DFT code, with a search for lower electronic states, 3 runs (144 to 176 atoms): 53 to 207 s each on 16 vCPUs (AMD EPYC, Intel Xeon, Intel Xeon Platinum 8259CL).", "HSE06-D3(BJ) single point in our DFT code, with a search for lower electronic states (144 atoms): 14 s on one H200.", "ωB97M-V single point in our DFT code, with a search for lower electronic states (144 atoms): 31 s on one H200.", "HSE06-D3(BJ) single point in our DFT code, with a search for lower electronic states (160 atoms): 839 s on 16 vCPUs (Intel Xeon 6975P-C).", "HSE06-D3(BJ) single point in our DFT code, with a search for lower electronic states (176 atoms): 21 s on one H100.", "search for a molecule's low forms with the learned potential OrbMol-v2 (16 atoms): 68 s on 8 vCPUs (Intel Xeon).", "r²SCAN+rVV10 relaxation of a molecule in our DFT code, with the learned potential OrbMol-v2 choosing the steps (16 atoms): 30 s on 16 vCPUs (AMD EPYC).", "r²SCAN+rVV10 single point of a molecule in our DFT code, with a search for lower electronic states (16 atoms): 53 s on 8 vCPUs (AMD EPYC).", "rev-vdW-DF2 single point of a molecule in our DFT code, with a search for lower electronic states (16 atoms): 33 s on 8 vCPUs (AMD EPYC).", "RPBE single point of a molecule in our DFT code, with a search for lower electronic states (16 atoms): 18 s on 8 vCPUs (AMD EPYC).", "HSE06-D3(BJ) single point of a molecule in our DFT code, with a search for lower electronic states (16 atoms): 19 s on one H200.", "ωB97M-V single point of a molecule in our DFT code, with a search for lower electronic states (16 atoms): 20 s on one H200."]}